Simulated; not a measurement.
{"material": "amorphous Si₈₃Y₁₁Al₆ oxide", "family": "silicate, aluminate and oxynitride glasses", "design": {"Al": 6, "Mg": 0, "Sr": 0, "La": 0, "Y": 11, "Sc": 0, "Ta": 0, "Ti": 0, "nitrogen": 0}, "nominal_atomic_percent": {"Si": 28.47, "Y": 3.77, "Al": 2.06, "O": 65.69}, "method": "A learned potential (a NEP fitted to r²SCAN) cooled 16 melts of about 401 atoms from 4052 K at 7 K/ps in LAMMPS. Anions were kept from pairing in the melts, and any percentage of N in the name is of the anions. The densities and neighbours are the potential's, at 300 K, over the 16 that stayed amorphous. The mean coordination counts the anions around a cation, which lie within 2.4 Å of Al, 2.1 Å of Si and 3 Å of Y. The neighbours are counted in the same way. The rest are means over small cells, which the potential quenched faster. r²SCAN in the DFT code relaxed the atoms without spin, in a cell whose volume the potential had set, and HSE06 was run on the result. A gap lies between a cell's highest filled and lowest empty levels at Γ, so tail and defect states count. The formation energy is from the elements' crystals and O₂ and N₂ molecules, with no correction. The quench is many orders of magnitude faster than any real melt's, and the glass has no hydrogen or pores, so a deposited film may be denser or lighter. This composition may crystallise or unmix when it is really melted.", "check_against_measurements": {"summary": "This method's density was compared with 56 measurements on bulk silicate, aluminate and oxynitride glasses, of which 23 were new after the potential's last refit. It was 4% low on average and 11% low at worst, in the only glass with Ta, and a change between two glasses was off by 3.7% (root mean square). Only one glass had Ti, and every one with nitrogen also had Mg, Sr, Sc, Y or La. The number density is the same quantity over the known mean mass, so it has the same errors. No deposited film was compared, and nor was any gap, formation energy or coordination number.", "properties": {"density": {"bar": "met", "least_change_taken_as_resolved": "8%"}, "number density": {"bar": "met", "least_change_taken_as_resolved": "8%"}}}, "density_g_per_cm3": {"mean": 2.502, "standard_error": 0.013}, "atoms_per_nm3": {"mean": 67.211, "standard_error": 0.343}, "mean_coordination": {"mean": 4.228, "standard_error": 0.007}, "formation_energy_ev_per_atom": {"mean": -3.002, "standard_error": 0.007}, "r2scan_gap_ev": {"mean": 4.913, "standard_error": 0.081}, "hse06_gap_ev": {"mean": 6.004, "standard_error": 0.078}, "each_glass_density_g_per_cm3": [2.534, 2.492, 2.601, 2.432, 2.472, 2.549, 2.462, 2.526, 2.476, 2.572, 2.518, 2.396, 2.53, 2.508, 2.5, 2.456], "neighbours": {"Al": {"O": {"number": 4.076, "distance_angstrom": 1.776}}, "Si": {"O": {"number": 4.001, "distance_angstrom": 1.627}}, "Y": {"O": {"number": 6.029, "distance_angstrom": 2.364}}}, "small_cells": {"asked": 6, "relaxed": 6, "with_hse06": 6, "whose_relaxation_ended_early": 0, "with_crystalline_order": 0}, "run_times": ["a learned potential's quench at 7 K/ps in LAMMPS, 4 melts to a run, 4 runs (400 to 402 atoms): 3,350 to 5,292 s each on 4 vCPUs (AMD EPYC, Intel Xeon).", "a learned potential's quench of 6 small cells in LAMMPS (79 atoms): 256 s on 4 vCPUs (AMD EPYC).", "r²SCAN relaxation, 6 runs (79 to 81 atoms): 33 to 107 s each on 16 vCPUs (AMD EPYC).", "r²SCAN single point, 6 runs (79 to 81 atoms): 7 to 21 s each on 16 vCPUs (AMD EPYC, Intel Xeon).", "HSE06 single point, 6 runs (79 to 81 atoms): 12 to 33 s each on 16 vCPUs (AMD EPYC, Intel Xeon)."]}